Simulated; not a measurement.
{"molecule": "TeF", "what": "The cross section and rate for the ionisation of tellurium monofluoride by electrons, with its polarisability, in the gas", "formula": "FTe", "about": "Each species is calculated as one molecule in vacuum, in its lowest form found. Molecules are chosen to fill series, and some have never been made.", "series": ["The ions of MF, in the gas", "The ions of TeX, in the gas", "The ions of TeOₙF, in the gas", "The ions of TeFₙ, in the gas"], "method": {"structure": "The lowest form found of the neutral, a doublet, from starts that the learned potential OrbMol-v2 proposed. It was relaxed in ωB97X-D3(BJ), in PySCF.", "cross_section": "The binary-encounter-Bethe (BEB) model of Kim and Rudd (Phys. Rev. A 50, 3954), a formula with no fitted constant, on the binding and kinetic energies of Hartree–Fock orbitals from PySCF 2.15.1. Those are in def2-TZVP. The level with the largest share (93%) of the orbital that ωB97X-D3(BJ)'s ion lacks is moved to ωB97M-V's vertical ionisation energy, as is any that lies above that, and the others keep Hartree–Fock's energies, which are often too deep. The rates depend strongly on those levels, so they're rougher than the peak. It's the total over all the ions that a collision gives, but leaves out excitation followed by autoionisation. Orbitals of like energies are listed together. Atoms beyond Ne have that basis uncontracted, and SBKJC core potentials, after Huo and Kim (Chem. Phys. Lett. 319, 576). Ionisation from those cores is left out.", "on_G₀W₀'s_levels": "The same sum, on ωB97X-D3(BJ)'s orbitals in that basis, with their binding energies from PySCF's G₀W₀ (density-fitted, by analytic continuation), and with no level moved. Each estimates a band of the photoelectron spectrum, without spin–orbit coupling, though beyond about 20 eV a real band often breaks up into satellites. Levels that DFT puts deeper than 40 eV only keep DFT's energies, and are marked so. A level's make-up is Löwdin's, in the free atoms' orbitals. Each spin has levels of its own, which only roughly stand for the ion's multiplets.", "dipole_and_polarisability": "ωB97M-V without its VV10 term, in PySCF, with all electrons in x2c-TZVPPall and diffuse functions. The polarisability is the electronic part alone, from the dipole in small static fields."}, "checks_against_measurements": ["On 13 measured peak cross sections of main-group molecules (etchants, CO2 and halides of Si, Ga, Ge and Sn), BEB on Hartree–Fock's levels is off by a mean of 1.54 Å² (20.6%), and it misses the limits that were set beforehand (20% in values, 50% in their differences, and 85% of those with the right sign). Its mean signed error is -9.8%, and its largest is 3.71 Å². Its differences between related molecules are 38% off, and 10 of the 11 that are clearly not zero have the right sign. On those 13, BEB on G₀W₀'s levels is off by 22.7%, and misses the limits too. On 7 more (alcohols, oxides of nitrogen and C2H2), which are too few to judge, the two are off by 12.5% and 20.6%, or 16.1% and 19.5% with a rough value for SiMe4.", "The rates, and the cross sections away from the peak, aren't checked.", "On 240 measured photoelectron bands up to 20 eV, of 50 small closed-shell molecules with no metal (matched in order), G₀W₀ is off by a mean of 0.24 eV (1.6%) and at most 1.0 eV, which passes the limit of 3% that was set beforehand. On 58 measured first bands of closed shells, many with heavy atoms, G₀W₀ is off by a mean of 0.15 eV (1.3%) and at most 0.5 eV, which passes the limit of 3% that was set beforehand. Radicals' aren't checked.", "On 16 measured polarisabilities (of hydrides, halides, three metallocenes and OsO4), ωB97M-V is off by a mean of 0.31 Å³ (3.6%), which passes the limit of 6% that was set beforehand, as do its trends. It had no case like this one, so this counts as unchecked."], "vertical_ionisation_energy_eV": {"ωB97M-V": 9.24, "PBE0-D3(BJ)": 9.2, "r²SCAN-D4": 9.13, "B2GP-PLYP-D3(BJ)": 9.15, "CCSD(T)": 9.16}, "Hartree–Fock_orbitals_[binding_eV,kinetic_eV,electrons]": [[8.8, 15.6, 1, "moved to the ionisation energy"], [9.2, 16.0, 1, "moved to the ionisation energy"], [10.8, 17.6, 1], [15.8, 49.3, 1], [16.5, 59.2, 1], [16.9, 79.4, 1], [17.5, 80.0, 3], [21.4, 35.5, 1], [23.0, 26.0, 1], [42.1, 102.8, 2], [714.8, 1013.5, 2]], "BEB_cross_section_Å²": {"10 eV": 0.177, "12 eV": 0.741, "15 eV": 1.55, "20 eV": 2.69, "30 eV": 4.28, "50 eV": 5.39, "70 eV": 5.54, "100 eV": 5.3, "200 eV": 4.16, "500 eV": 2.45, "1000 eV": 1.49}, "its_peak": {"eV": 67, "Å²": 5.54}, "BEB_rate_coefficient_for_Maxwellian_electrons_m³_per_s": {"kT = 2 eV": {"value": 3.2e-16, "with_the_methods'_highest_and_lowest_ionisation_energies": [3.2e-16, 3.4e-16]}, "kT = 3 eV": {"value": 2.1e-15, "with_the_methods'_highest_and_lowest_ionisation_energies": [2.1e-15, 2.2e-15]}, "kT = 5 eV": {"value": 1.1e-14, "with_the_methods'_highest_and_lowest_ionisation_energies": [1.1e-14, 1.1e-14]}, "kT = 10 eV": {"value": 4.6e-14, "with_the_methods'_highest_and_lowest_ionisation_energies": [4.6e-14, 4.7e-14]}}, "on_G₀W₀'s_levels": {"G₀W₀_levels_[binding_eV,kinetic_eV,electrons,make-up]": [[8.8, 18.6, 1, "93% Te 5p"], [9.2, 19.1, 1, "92% Te 5p"], [10.2, 21.0, 1, "90% Te 5p"], [14.8, 77.9, 1, "93% F 2p"], [14.9, 59.8, 1, "62% F 2p, 20% Te 5s"], [15.2, 77.8, 3, "92% F 2p"], [15.3, 63.6, 1, "68% F 2p"], [19.8, 27.8, 1, "73% Te 5s, 22% F 2p"], [20.7, 24.0, 1, "79% Te 5s"], [36.1, 102.7, 2, "90% F 2s"], [673.4, 1012.9, 2, "100% F 1s", "DFT's"]], "BEB_cross_section_Å²": {"10 eV": 0.244, "12 eV": 0.856, "15 eV": 1.66, "20 eV": 2.99, "30 eV": 4.75, "50 eV": 5.96, "70 eV": 6.13, "100 eV": 5.86, "200 eV": 4.6, "500 eV": 2.7, "1000 eV": 1.64}, "its_peak": {"eV": 67, "Å²": 6.13}, "BEB_rate_coefficient_for_Maxwellian_electrons_m³_per_s": {"kT = 2 eV": 3.8e-16, "kT = 3 eV": 2.4e-15, "kT = 5 eV": 1.2e-14, "kT = 10 eV": 5.1e-14}, "agreement": "Its first level, at 8.78 eV, is 3% below ωB97M-V's vertical ionisation energy without its spin–orbit shift. Its peak is 11% above that on Hartree–Fock's levels, and its rate at kT = 3 eV is 14% above theirs."}, "in_ωB97M-V": {"dipole_moment_D": 2.07, "mean_polarisability_Å³": 5.74}, "atoms_in_ωB97X-D3(BJ)_Å": "Te 0.000 0.000 0.000; F -1.593 0.253 1.017", "run_times": ["ωB97X-D3(BJ) relaxations of a neutral species, with its vibrations, and its single points in four functionals and with spin–orbit coupling, and its ions at that structure, its Hartree–Fock orbitals and its dipole in small fields, in PySCF (2 atoms): 116 s on 4 vCPUs (AMD EPYC).", "ωB97X-D3(BJ) single points of a neutral and its cation, with the neutral's Hartree–Fock orbitals and G0W0 levels, in PySCF (2 atoms): 16 s on 4 vCPUs (AMD EPYC)."]}